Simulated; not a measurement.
{"formula": "HfN", "space_group": "Fm-3m", "property": "relaxed structure and ground state", "method": {"name": "optB88-vdW", "program": "VASP 6.6.1", "in_general": "The crystal is relaxed with density functional theory in VASP, a plane-wave PAW code, using optB88-vdW, a nonlocal van der Waals functional, with spin. DFT starts from a learned potential's guess (PET-MAD or PET-OMat) where that lies near the starting structure, and from the starting structure too where the guess goes far. A few collinear magnetic orders are tried wherever a moment survives, and the relaxation keeps the starting symmetry unless such an order lowers it. All this is at 0 K, for perfectly ordered crystals, without zero-point energy, spin–orbit coupling or a Hubbard U. VASP gives the energies, forces and stresses, and our own optimiser moves the atoms and the cell, with the stress corrected for the finite cutoff."}, "structure": {"cell": {"a": 4.542}, "sites": [["Hf", "4a", 0, 0, 0], ["N", "4b", 0.5, 0.5, 0.5]], "relaxed_in": "optB88-vdW", "starting_structure": "a measured one from the Crystallography Open Database", "before_relaxation": {"space_group": "Fm-3m", "cell": {"a": 4.518}, "sites": [["Hf", "4a", 0, 0, 0], ["N", "4b", 0.5, 0.5, 0.5]]}}, "values": {"volume_Å3_per_atom": 11.71, "density_g_per_cm3": 13.65, "formation_energy_eV_per_atom": -1.902, "band_gap_eV": 0.0, "magnetic_order": "none"}, "measured": ["Measured at an unlisted temperature: a = 4.518 Å (Rudy, Metallurgical Transactions 1, 1249, 1970; COD 1539063). The relaxed volume is 1.6% larger."], "notes_on_the_results": {"notes": ["Relaxed HfN: space group Fm-3m, 2 atoms in the primitive cell, 11.71 Å³ per atom, 13.65 g/cm³", "Neighbours: Hf has 6 N at 2.27 Å and 12 Hf at 3.21 Å [HfN₆ octahedron]. N has 6 Hf at 2.27 Å.", "Formation energy: −1.902 eV per atom, from hcp Hf (space group P6_3/mmc) and N₂ molecules.", "Magnetism: no moments. No lower state came from starting with parallel spins.", "Band gap (optB88-vdW): none, so it is a metal. The density of states at the Fermi level, averaged over about 0.1 eV, is 0.31 per eV per atom."]}, "run_times": {"this_calculation": ["VASP, optB88-vdW single point, 3 runs (2 atoms, light settings): from 12 s (6×6×6 k-mesh, spin-polarised) to 15 s (12×12×12 k-mesh, spin-polarised) on 16 vCPUs (AMD EPYC), summing to 40 s.", "The learned potential PET-OMat, finite-difference Hessian to precondition DFT's relaxation, 2 runs (2 atoms): 8 to 9 s each on 4 vCPUs (AMD EPYC).", "VASP, optB88-vdW relaxation, 2 runs (2 atoms, 3 steps): 42 s (2,000 k-points) and 43 s (17×17×17 k-mesh) on 16 vCPUs (AMD EPYC).", "VASP, optB88-vdW single point with band energies (2 atoms, 12×12×12 k-mesh, bands at 145 k-points): 24 s on 16 vCPUs (AMD EPYC).", "Together these used 41 vCPU-minutes."]}}